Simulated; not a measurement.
{"formula": "Tl2HgSiSe4", "space_group": "I-42m", "property": "electric field gradients and quadrupole couplings", "method": {"name": "r²SCAN+rVV10", "program": "dft", "known_error": "These runs use's own PAW data, which differ from the ground state's."}, "notes": ["The gradients are for atoms at rest. Vzz is the tensor's principal value of largest size. A coupling is the size of eQVzz/h, for the isotope's tabulated quadrupole moment Q (Stone, IAEA, INDC(NDS)-0833, 2021).", "Spin–orbit coupling is left out, which can move the gradients at and beside Tl and Hg. In our tests it moved some heavy elements' by next to nothing, and Bi's in Bi₂Se₃ by over half.", "We haven't compared a gradient at Tl and Hg with measurement, so the known error doesn't cover it.", "The remaining notes are on the crystal's structure and ground state.", "Without spin–orbit coupling, a narrow gap in r²SCAN+rVV10 of a compound of Sb, Te, Hg or Tl can be too wide as well as too narrow.", "With spin–orbit coupling a gap in r²SCAN+rVV10 is usually too narrow, so it needn't be nearer the real one than the gap without."], "caution": "Some of these results are doubtful; see the notes after them.", "structure": {"cell": {"a": 7.969, "c": 6.744}, "sites": [["Tl", "4c", 0, 0.5, 0], ["Hg", "2a", 0, 0, 0], ["Si", "2b", 0, 0, 0.5], ["Se", "8i", 0.1627, 0.1627, 0.294]], "relaxed_in": "r²SCAN+rVV10", "starting_structure": "a calculated one from the Materials Project"}, "values": {"sites": {"Tl": {"Vzz_1e21_V_per_m2": -10.2, "asymmetry": 0.37}, "Hg": {"Vzz_1e21_V_per_m2": -14.0, "asymmetry": 0.0, "Vzz_axis": "along c", "isotope": "201Hg", "quadrupole_coupling_size_MHz": 131, "highest_NQR_line_MHz": 65.3}, "Si": {"Vzz_1e21_V_per_m2": -0.2, "asymmetry": 0.0}, "Se": {"Vzz_1e21_V_per_m2": 20.6, "asymmetry": 0.94}}}, "ground_state": {"method": "r²SCAN+rVV10", "program": "dft", "energy_above_hull_meV_per_atom": 0, "magnetic_order": "none"}, "notes_on_the_results": {"notes": ["Where the asymmetry is near 1, Vzz's sign and axis say little."]}, "run_times": {"this_property": ["r²SCAN+rVV10 single point with electric field gradients (8 atoms, 192 k-points): 52 s on 4 vCPUs (Intel Xeon)."]}}